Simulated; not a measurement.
{"material": "P6/mmm NbAu₂(10-10) on P6/mmm BaAg₅(10-10)", "family": "joints between two conductors", "design": {"substrate": "BaAg5", "film": "NbAu2", "fit": 1}, "method": "One abrupt interface between two stoichiometric slabs in vacuum, at 0 K, with the film strained to the substrate. Indices are on the axes of each space group's standard setting. Each crystal was relaxed beforehand in r²SCAN+rVV10 in VASP. The learned potential PET-MAD ranked its faces and endings, and with D3 chose the arrangement, and but for magnetic metals and some other magnets set the film's thinning and inner displacements and each slab's far face, which DFT holds as they are. r²SCAN+rVV10 in our DFT code (PAW, 480 eV, dipole correction) relaxed up to 6 Å on each side of the interface, and the same atoms of each slab alone, for up to three pairs of endings. The values are those of the pair with the highest work of separation less the cost of its two cuts, which is the potential's less what the bare slabs gain in DFT.", "check_against_measurements": {"summary": "The works were compared with published values for 30 pairs. The 6 pairs of solid elements, whose values rest on estimated surface energies, were 0.27 J/m² off (root mean square), but the 24 of a metal on a carbide, nitride or boride, mostly measured as liquid drops and then raised by 28% (the median by which the solid metals' calculated surface energies exceed their liquids' measured surface tensions), were 1.3 J/m² too high on average, and their differences hardly beat predicting none (1.15 against 1.26 J/m²). The work functions of 41 faces, nearly all of elements, were 0.31 eV off, and 0.11 eV too low on average. Works between other compounds, and the distance, are unchecked. About a fifth of the library was added after this comparison: most of its magnets, ordered alloys and semimetals, every crystal of over 24 atoms, and those with Pr, Nd or a noble gas.", "properties": {"work of separation": {"bar": "missed, with an error in a change of 1.18 J/m², against a bar of 0.45 and 1.44 for predicting no change", "least_change_taken_as_resolved": "1.45 J/m²"}, "contact potential": {"bar": "missed, with an error in a change of 0.41 eV, against a bar of 0.30 and 0.82 for predicting no change", "least_change_taken_as_resolved": "0.45 eV"}}}, "warnings": ["Nothing tests how far the two crystals would react in time, or whether this interface could be grown. Other faces, endings or oxygen contents can give very different values."], "caution": "Some of these results are doubtful; see the notes after them.", "substrate": {"formula": "BaAg5", "space_group": "P6/mmm", "lattice_lengths_A": [5.825, 5.825, 4.541], "face": "(10-10)", "cells_in_the_ending": 1, "outer_planes_before_relaxing": "Ag, Ag₂ at 0.8 Å, Ag at 1.7 Å", "on_the_relaxed_bare_face": "each element's outermost atom lies at a depth of 0.0 Å for Ag and 3.2 Å for Ba", "bare_work_function_eV": 4.19}, "film": {"formula": "NbAu2", "space_group": "P6/mmm", "lattice_lengths_A": [4.65, 4.65, 2.733], "face": "(10-10)", "cells_in_the_ending": 1, "outer_planes_before_relaxing": "Nb, Au at 1.3 Å, Au at 2.7 Å", "on_the_relaxed_bare_face": "each element's outermost atom lies at a depth of 0.0 Å for Nb and 0.8 Å for Au", "note": "The lattice lengths are the unstrained crystal's, and the bare levels the strained film's.", "bare_work_function_eV": 4.05}, "fit": "10 cells of NbAu₂(10-10) on 5 of BaAg₅(10-10), with [1-21-6] along [1-213], in 132.2 Å² and 180 atoms; the film is strained by +2.9% and +1.1% in the plane and −1.4% along its normal", "values": {"work_of_separation_J_per_m2": 2.66, "shortest_distance_across_A": 2.76, "contact_potential_eV": -0.15}, "standard_errors": {}, "definitions": {"work_of_separation_J_per_m2": "The energy to part the interface into two relaxed slabs, with the film still strained.", "shortest_distance_across_A": "The shortest distance between an atom of the substrate and one of the film.", "contact_potential_eV": "The film's work function less the substrate's, on the bare faces that join."}, "search": ["the learned potential PET-MAD, with D3's dispersion, relaxed 48 placings of 6 pairs of endings, and has a work of separation of 2.97 J/m² for this one", "BaAg₅ ends, before relaxing and in one cell of its face, in Ag, Ag₂ at 0.8 Å, Ag at 1.7 Å", "NbAu₂ ends, before relaxing and in one cell of its face, in Nb, Au at 1.3 Å, Au at 2.7 Å"], "other_endings": ["in the same DFT with NbAu₂ ending in Au, Nb at 1.3 Å, Au at 2.7 Å, which ranks 0.08 J/m² behind: contact potential +1.12 eV and work of separation 2.54 J/m², with a bare work function of 5.32 eV for NbAu₂ and Au–Ag nearest across (its joined cell's furthest atom, of Au, moved 1.79 Å; less sure, for a rearranged joined cell)", "in the same DFT with BaAg₅ ending in BaAg, Ag at 1.7 Å, Ag₂ at 2.5 Å and NbAu₂ ending in Au, Nb at 1.3 Å, Au at 2.7 Å, which ranks 0.27 J/m² behind: contact potential +2.49 eV and work of separation 2.35 J/m², with a bare work function of 2.83 eV for BaAg₅, a bare work function of 5.32 eV for NbAu₂ and Au–Ag nearest across (its joined cell's furthest atom, of Au, moved 2.04 Å; less sure, for a rearranged joined cell)"], "bonding": "shortest distance across 2.76 Å (Au–Ag, the film's atom first); contacts within 1.17 times their covalent radii and 0.7 Å of both atoms' shortest: Au–Ag 6.0 per nm² at 2.76–2.90 Å, Nb–Ag 31.0 per nm² at 2.77–3.47 Å", "structure": {"cell_A": [[4.541, 5.825, 0.0], [-13.622, 11.65, 0.0], [0.0, 0.0, 38.4]], "symbols": "Ba Ag Ag Ag Ag Ag Ba Ag Ag Ag Ag Ag Ba Ag Ag Ag Ag Ag Ba Ag Ag Ag Ag Ag Ba Ag Ag Ag Ag Ag Ba Ag Ag Ag Ag Ag Ba Ag Ag Ag Ag Ag Ba Ag Ag Ag Ag Ag Ba Ag Ag Ag Ag Ag Ba Ag Ag Ag Ag Ag Ba Ag Ag Ag Ag Ag Ba Ag Ag Ag Ag Ag Ba Ag Ag Ag Ag Ag Ba Ag Ag Ag Ag Ag Ba Ag Ag Ag Ag Ag Au Au Nb Au Au Nb Au Au Nb Au Au Nb Au Au Nb Au Au Nb Au Au Nb Au Au Nb Au Au Nb Au Au Nb Au Au Nb Au Au Nb Au Au Nb Au Au Nb Au Au Nb Au Au Nb Au Au Nb Au Au Nb Au Au Nb Au Au Nb Au Au Nb Au Au Nb Au Au Nb Au Au Nb Au Au Nb Au Au Nb Au Au Nb Au Au Nb Au Au Nb Au Au Nb", "substrate_atoms": 90, "positions_from_the_learned_potential_A": [[-9.08, 14.56, 6.53], [-6.82, 11.65, 6.69], [-9.09, 11.65, 8.35], [-6.81, 13.13, 9.12], [-11.35, 10.17, 9.12], [-9.08, 14.56, 9.93], [-9.08, 11.65, 11.64], [-6.81, 14.56, 11.64], [-9.08, 14.56, 13.32], [-11.35, 10.19, 14.16], [-6.81, 13.11, 14.16], [-9.08, 17.47, 15.0], [-9.02, 14.55, 16.69], [-7.02, 11.67, 16.86], [-8.73, 12.15, 19.13], [-6.28, 13.6, 19.0], [-11.0, 10.45, 19.78], [-9.12, 15.03, 19.91], [-4.54, 8.74, 6.53], [-2.27, 5.82, 6.69], [-4.54, 5.83, 8.35], [-2.27, 7.3, 9.12], [-2.27, 10.17, 9.12], [-4.54, 8.74, 9.93], [-4.54, 5.82, 11.64], [-2.27, 8.74, 11.64], [-4.54, 8.74, 13.32], [-2.27, 10.19, 14.16], [-2.27, 7.28, 14.16], [-4.54, 11.65, 15.0], [-4.62, 8.68, 16.52], [-2.36, 5.9, 16.71], [-4.77, 5.44, 19.08], [-2.46, 7.09, 19.73], [-2.65, 9.8, 19.01], [-5.16, 8.16, 19.45], [-9.08, 8.74, 6.53], [-2.27, 11.65, 6.69], [-4.54, 11.65, 8.35], [-6.81, 7.3, 9.12], [-6.81, 10.17, 9.12], [-9.08, 8.74, 9.93], [-4.54, 11.65, 11.64], [-6.81, 8.74, 11.64], [-9.08, 8.74, 13.32], [-6.81, 10.19, 14.16], [-6.81, 7.28, 14.16], [-9.08, 11.65, 15.0], [-9.05, 8.82, 16.51], [-6.58, 5.8, 16.81], [-4.51, 11.67, 17.83], [-7.46, 6.62, 19.89], [-5.97, 11.02, 19.97], [-8.19, 9.44, 19.37], [0.0, 2.91, 6.53], [-11.36, 11.65, 6.69], [4.54, 5.83, 8.35], [-11.35, 13.13, 9.12], [2.27, 4.35, 9.12], [-0.0, 2.91, 9.93], [0.0, 0.0, 11.64], [2.27, 2.91, 11.64], [0.0, 2.91, 13.32], [2.27, 4.37, 14.16], [-11.35, 13.11, 14.16], [0.0, 5.82, 15.0], [0.02, 2.9, 16.63], [-11.29, 11.6, 16.76], [-13.55, 11.63, 18.57], [-11.35, 13.24, 19.01], [2.06, 4.37, 19.18], [-0.12, 2.84, 19.99], [0.0, 8.74, 6.53], [2.27, 5.82, 6.69], [-0.0, 5.83, 8.35], [2.27, 7.3, 9.12], [-2.27, 4.35, 9.12], [-0.0, 8.74, 9.93], [0.0, 5.82, 11.64], [-2.27, 2.91, 11.64], [-0.0, 8.74, 13.32], [-2.27, 4.37, 14.16], [2.27, 7.28, 14.16], [-4.54, 5.82, 15.0], [-0.07, 8.75, 16.67], [2.28, 5.73, 16.65], [-0.1, 5.9, 18.43], [2.33, 7.23, 18.94], [-2.25, 4.25, 18.93], [0.11, 8.35, 19.93], [-5.3, 9.11, 31.87], [-5.76, 11.44, 30.57], [-3.94, 9.41, 29.31], [-5.77, 11.44, 27.91], [-6.22, 13.77, 26.69], [-4.4, 11.73, 25.34], [-5.29, 9.05, 24.05], [-5.77, 11.43, 22.7], [-3.93, 9.47, 21.58], [-2.57, 9.69, 31.87], [-3.03, 12.02, 30.57], [-1.22, 9.99, 29.31], [-3.04, 12.02, 27.91], [-8.03, 8.53, 26.69], [-6.21, 6.49, 25.32], [-2.57, 9.68, 24.06], [-3.04, 12.04, 22.67], [-1.3, 10.06, 21.58], [-8.02, 8.53, 31.87], [-8.48, 10.86, 30.57], [-6.67, 8.82, 29.31], [-8.49, 10.86, 27.91], [-8.94, 13.19, 26.69], [-7.14, 11.14, 25.33], [-8.07, 8.58, 24.05], [-8.5, 10.84, 22.45], [-6.69, 8.81, 21.67], [-8.93, 13.19, 31.87], [-9.39, 15.52, 30.57], [-7.58, 13.48, 29.31], [-9.4, 15.52, 27.91], [3.77, 6.2, 26.69], [-8.06, 15.81, 25.32], [-8.95, 13.13, 24.03], [-9.42, 15.5, 22.63], [-7.52, 13.43, 21.58], [-6.2, 13.77, 31.87], [-11.21, 10.27, 30.57], [-9.39, 8.24, 29.31], [-11.22, 10.28, 27.91], [-11.67, 12.61, 26.69], [-9.87, 10.58, 25.32], [-6.24, 13.79, 24.06], [-11.22, 10.26, 22.59], [-9.44, 8.18, 21.56], [-11.65, 12.6, 31.87], [1.51, 3.28, 30.57], [-10.3, 12.9, 29.31], [1.5, 3.29, 27.91], [1.05, 5.62, 26.69], [-10.77, 15.22, 25.3], [-11.7, 12.65, 24.0], [1.5, 3.3, 22.38], [-10.29, 12.87, 21.56], [1.06, 5.62, 31.87], [0.6, 7.94, 30.57], [2.41, 5.91, 29.31], [0.59, 7.95, 27.91], [-4.4, 4.45, 26.69], [-2.58, 2.42, 25.3], [1.06, 5.57, 23.99], [0.61, 7.95, 22.62], [2.44, 5.96, 21.52], [3.79, 6.2, 31.87], [-1.22, 2.7, 30.57], [-13.02, 12.32, 29.31], [-1.23, 2.7, 27.91], [-1.68, 5.03, 26.69], [0.13, 3.0, 25.31], [3.77, 6.22, 24.01], [-1.23, 2.72, 22.56], [-13.0, 12.18, 21.47], [-1.66, 5.03, 31.87], [-2.13, 7.36, 30.57], [-0.31, 5.33, 29.31], [-2.14, 7.36, 27.91], [-2.59, 9.69, 26.69], [-0.76, 7.65, 25.32], [-1.65, 5.06, 24.0], [-2.12, 7.39, 22.54], [-0.31, 5.44, 21.4], [-4.39, 4.45, 31.87], [-4.85, 6.78, 30.57], [-3.04, 4.75, 29.31], [-4.86, 6.78, 27.91], [-5.31, 9.11, 26.69], [-3.48, 7.07, 25.32], [-4.38, 4.5, 24.02], [-4.83, 6.79, 22.45], [-3.05, 4.73, 21.54]], "relaxed_positions_A": [[-9.08, 14.56, 6.53], [-6.82, 11.65, 6.69], [-9.09, 11.65, 8.35], [-6.81, 13.13, 9.12], [-11.35, 10.17, 9.12], [-9.08, 14.56, 9.93], [-9.08, 11.65, 11.64], [-6.81, 14.56, 11.64], [-9.08, 14.56, 13.32], [-11.35, 10.19, 14.16], [-6.81, 13.11, 14.16], [-9.08, 17.47, 15.0], [-9.04, 14.57, 16.74], [-7.0, 11.75, 16.82], [-8.74, 12.16, 19.13], [-6.29, 13.58, 19.03], [-11.04, 10.44, 19.75], [-9.11, 15.04, 19.95], [-4.54, 8.74, 6.53], [-2.27, 5.82, 6.69], [-4.54, 5.83, 8.35], [-2.27, 7.3, 9.12], [-2.27, 10.17, 9.12], [-4.54, 8.74, 9.93], [-4.54, 5.82, 11.64], [-2.27, 8.74, 11.64], [-4.54, 8.74, 13.32], [-2.27, 10.19, 14.16], [-2.27, 7.28, 14.16], [-4.54, 11.65, 15.0], [-4.62, 8.68, 16.58], [-2.31, 5.86, 16.71], [-4.75, 5.42, 19.07], [-2.44, 7.09, 19.72], [-2.65, 9.8, 19.03], [-5.13, 8.1, 19.51], [-9.08, 8.74, 6.53], [-2.27, 11.65, 6.69], [-4.54, 11.65, 8.35], [-6.81, 7.3, 9.12], [-6.81, 10.17, 9.12], [-9.08, 8.74, 9.93], [-4.54, 11.65, 11.64], [-6.81, 8.74, 11.64], [-9.08, 8.74, 13.32], [-6.81, 10.19, 14.16], [-6.81, 7.28, 14.16], [-9.08, 11.65, 15.0], [-9.04, 8.83, 16.56], [-6.6, 5.74, 16.8], [-4.51, 11.67, 17.86], [-7.46, 6.61, 19.91], [-5.98, 11.0, 19.98], [-8.25, 9.48, 19.45], [0.0, 2.91, 6.53], [-11.36, 11.65, 6.69], [4.54, 5.83, 8.35], [-11.35, 13.13, 9.12], [2.27, 4.35, 9.12], [-0.0, 2.91, 9.93], [0.0, 0.0, 11.64], [2.27, 2.91, 11.64], [0.0, 2.91, 13.32], [2.27, 4.37, 14.16], [-11.35, 13.11, 14.16], [0.0, 5.82, 15.0], [0.02, 2.9, 16.66], [-11.34, 11.63, 16.74], [-13.57, 11.62, 18.61], [-11.36, 13.21, 19.04], [2.08, 4.36, 19.17], [-0.09, 2.86, 20.08], [0.0, 8.74, 6.53], [2.27, 5.82, 6.69], [-0.0, 5.83, 8.35], [2.27, 7.3, 9.12], [-2.27, 4.35, 9.12], [-0.0, 8.74, 9.93], [0.0, 5.82, 11.64], [-2.27, 2.91, 11.64], [0.0, 8.74, 13.32], [-2.27, 4.37, 14.16], [2.27, 7.28, 14.16], [-4.54, 5.82, 15.0], [-0.06, 8.76, 16.72], [2.28, 5.76, 16.64], [-0.08, 5.9, 18.48], [2.35, 7.27, 18.94], [-2.22, 4.27, 18.98], [0.11, 8.32, 19.96], [-5.29, 9.11, 31.91], [-5.76, 11.43, 30.61], [-3.94, 9.4, 29.34], [-5.77, 11.44, 27.95], [-6.22, 13.77, 26.72], [-4.4, 11.73, 25.34], [-5.29, 9.07, 24.09], [-5.77, 11.41, 22.7], [-3.91, 9.47, 21.6], [-2.57, 9.69, 31.91], [-3.03, 12.02, 30.61], [-1.22, 9.99, 29.34], [-3.04, 12.02, 27.95], [-8.03, 8.52, 26.72], [-6.22, 6.49, 25.33], [-2.57, 9.68, 24.08], [-3.05, 12.04, 22.68], [-1.28, 10.07, 21.61], [-8.02, 8.52, 31.91], [-8.48, 10.85, 30.61], [-6.67, 8.82, 29.34], [-8.49, 10.85, 27.95], [-8.94, 13.18, 26.72], [-7.14, 11.14, 25.33], [-8.07, 8.55, 24.09], [-8.51, 10.83, 22.52], [-6.7, 8.8, 21.7], [-8.93, 13.18, 31.91], [-9.39, 15.51, 30.61], [-7.57, 13.48, 29.34], [-9.4, 15.51, 27.95], [3.77, 6.2, 26.72], [-8.05, 15.8, 25.32], [-8.96, 13.13, 24.07], [-9.42, 15.49, 22.66], [-7.55, 13.42, 21.61], [-6.2, 13.77, 31.91], [-11.21, 10.27, 30.61], [-9.39, 8.24, 29.34], [-11.22, 10.27, 27.95], [-11.67, 12.6, 26.72], [-9.86, 10.57, 25.32], [-6.25, 13.76, 24.09], [-11.21, 10.24, 22.61], [-9.46, 8.16, 21.59], [-11.65, 12.6, 31.91], [1.51, 3.28, 30.61], [-10.3, 12.9, 29.34], [1.5, 3.28, 27.95], [1.05, 5.61, 26.72], [-10.77, 15.22, 25.3], [-11.7, 12.62, 24.04], [1.49, 3.29, 22.48], [-10.29, 12.87, 21.58], [1.06, 5.61, 31.91], [0.6, 7.94, 30.61], [2.41, 5.91, 29.34], [0.59, 7.94, 27.95], [-4.4, 4.45, 26.72], [-2.57, 2.42, 25.3], [1.06, 5.58, 24.02], [0.6, 7.96, 22.66], [2.46, 5.97, 21.53], [3.79, 6.19, 31.91], [-1.22, 2.7, 30.61], [-13.02, 12.32, 29.34], [-1.23, 2.7, 27.95], [-1.68, 5.03, 26.72], [0.13, 2.99, 25.33], [3.77, 6.2, 24.05], [-1.22, 2.71, 22.62], [-13.01, 12.14, 21.49], [-1.66, 5.03, 31.91], [-2.12, 7.36, 30.61], [-0.31, 5.33, 29.34], [-2.13, 7.36, 27.95], [-2.58, 9.69, 26.72], [-0.77, 7.65, 25.32], [-1.65, 5.06, 24.04], [-2.13, 7.39, 22.57], [-0.31, 5.46, 21.43], [-4.39, 4.45, 31.91], [-4.85, 6.77, 30.61], [-3.03, 4.74, 29.34], [-4.86, 6.78, 27.95], [-5.31, 9.11, 26.72], [-3.48, 7.07, 25.32], [-4.38, 4.49, 24.06], [-4.84, 6.79, 22.52], [-3.07, 4.71, 21.58]], "largest_force_eV_per_A": 0.036}, "notes_on_the_results": {"warnings": ["The joined cell has rearranged, moving an atom of Ag in BaAg₅ by 1.4 Å, and another search could end elsewhere."]}, "run_times": ["structure search with the learned potential PET-MAD and D3 (180 atoms): 427 s on 16 vCPUs (AMD EPYC).", "r²SCAN+rVV10 relaxation of a slab in our DFT code, 7 runs (90 to 180 atoms): 63 to 988 s each on 16 vCPUs (AMD EPYC, Intel Xeon).", "r²SCAN+rVV10 single point of a slab in our DFT code, 7 runs (90 to 180 atoms): 113 to 880 s each on 16 vCPUs (AMD EPYC, Intel Xeon)."]}